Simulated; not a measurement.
{"material": "amorphous Al₅₄Hf₂₅La₂₁ oxide", "family": "amorphous high-κ oxides", "design": {"base": "Al", "second": "Hf", "second_percent": 25, "third": "La", "third_percent": 21, "fourth": null, "fourth_percent": 0, "nitrogen": 0}, "nominal_atomic_percent": {"Al": 20.57, "Hf": 9.52, "La": 8.0, "O": 61.9}, "method": "One cell of this glass, which learned potentials quenched from the melt and DFT then relaxed. One cell's values scatter about the glass's. Springs kept the hot anions from pairing. So fast a quench leaves more disorder than a real glass has, and the composition may really crystallise or unmix. VASP then calculated the cells in r²SCAN+rVV10 at one k-point, without spin. A cell counts as relaxed if no force is over 0.15 eV/Å. A learned potential proposes how the ions follow a strain or a field, and directions in which it slides are pinned. That can leave one cell's modulus a fifth too high. The moduli are Voigt's averages, an upper bound. Neighbours are counted within 1.32 times the cation's usual distance to its three nearest anions, and their means are over the cations. The mean bond length averages each kind of bond's median. The formation energy is from the elements' crystals and molecules, whose runs had their own cutoff and k-meshes, with no correction. The electrons' responses are plain r²SCAN's. The spectrum is of independent electrons on a finer mesh, with the empty bands raised by HSE06's shift. Tauc's line is fitted where α is 30,000 to 200,000 per cm, and no gap is given where it ends well below the cells' lowest transitions. The index is at 633 nm, from ε∞ in a finite field, with that spectrum's dispersion.", "check_against_measurements": {"summary": "Against measurements on dense films and bulk glasses of oxides and oxynitrides, this method's mean error, and its root-mean-square error in a change, were: density 1% low and 5% (45 cases); Young's modulus 18% low and 21% (29 cases); index 1% high and 3% (34 cases); dielectric constant κ 3% low and 37% (76 cases); Tauc gap 13% low and 23% (31 cases, and 1 with no value). Over amorphous materials of all sorts, they were 1% high and 2% for 50 bond lengths, and 1% high and 13% for 53 coordination numbers. No formation energy or thermal conductivity was compared.", "properties": {"density": {"bar": "met", "least_change_taken_as_resolved": "12%"}, "Young's modulus": {"bar": "missed, with an error in a change of 21% (23% among films), against a bar of 11% and 64% for predicting no change", "least_change_taken_as_resolved": "26%"}, "refractive index": {"bar": "missed, with an error in a change of 4.1% among films, against a bar of 3.5% and 19% for predicting no change", "least_change_taken_as_resolved": "7%"}, "dielectric constant κ": {"bar": "missed, with an error in a change of 37% (45% among films), against a bar of 15% and 90% for predicting no change", "least_change_taken_as_resolved": "57%"}, "Tauc gap": {"bar": "missed, with an error in a change of 23%, against a bar of 9% and 39% for predicting no change", "least_change_taken_as_resolved": "26%"}, "mean bond length": {"bar": "missed, with an error in a change of 2.7% among films, against a bar of 2% and 22% for predicting no change", "least_change_taken_as_resolved": "4%"}, "mean coordination number": {"bar": "missed, with an error in a change of 13% (15% among films), against a bar of 10% and 69% for predicting no change", "least_change_taken_as_resolved": "17%"}}}, "atoms_in_the_cell": {"Al": 20, "Hf": 9, "La": 8, "O": 60}, "density_g_per_cm3": 5.995, "youngs_modulus_gpa": 131.05, "mean_coordination": 5.946, "mean_bond_length_angstrom": 2.105, "formation_energy_ev_per_atom": -3.506, "bulk_modulus_gpa": 113.306, "shear_modulus_gpa": 50.125, "failures": [], "structure_from_the_learned_potential": {"cubic_cell_side_angstrom": 10.537, "positions_angstrom": {"Al": [[0.482, 3.695, 4.622], [4.652, 6.975, 2.172], [5.574, 3.637, 6.873], [2.971, 9.774, 1.419], [2.394, 6.727, 0.593], [6.599, 3.551, 1.86], [3.606, 4.037, 1.97], [0.403, 1.15, 5.96], [3.477, 9.307, 6.057], [10.392, 5.343, 0.201], [1.492, 9.375, 3.904], [7.889, 2.168, 7.426], [3.132, 4.83, 9.236], [3.866, 1.726, 0.908], [8.364, 3.037, 10.0], [0.493, 6.345, 3.226], [5.626, 5.124, 3.881], [2.797, 2.312, 7.173], [5.358, 3.157, 9.62], [6.341, 10.484, 5.792]], "Hf": [[8.754, 10.04, 8.786], [6.03, 7.191, 5.874], [3.926, 7.63, 8.412], [10.333, 8.786, 0.687], [8.024, 2.005, 4.08], [5.469, 0.32, 8.646], [7.781, 6.659, 2.261], [8.271, 5.026, 5.266], [2.174, 10.436, 8.926]], "La": [[3.939, 1.742, 4.022], [7.542, 6.1, 9.084], [0.071, 3.63, 8.092], [0.417, 7.569, 8.039], [7.014, 10.237, 1.571], [0.215, 1.695, 1.638], [9.101, 8.781, 4.791], [3.053, 5.525, 5.47]], "O": [[0.954, 7.738, 4.215], [7.945, 6.409, 6.629], [4.661, 6.726, 3.972], [8.436, 0.129, 3.676], [2.457, 0.598, 0.289], [3.3, 5.741, 1.823], [4.07, 9.448, 9.303], [2.49, 6.3, 7.755], [6.824, 3.677, 0.044], [9.932, 2.767, 3.634], [1.303, 1.214, 7.489], [5.88, 7.422, 7.946], [9.96, 5.729, 9.001], [0.406, 10.349, 4.871], [2.508, 2.572, 2.069], [9.353, 1.812, 6.283], [3.39, 8.108, 1.539], [4.143, 2.846, 6.167], [0.569, 6.655, 1.468], [4.069, 7.671, 6.21], [3.859, 6.408, 9.949], [5.014, 2.779, 1.997], [9.381, 9.086, 7.117], [2.325, 9.072, 7.377], [7.088, 6.417, 4.227], [3.029, 9.893, 4.516], [9.085, 8.158, 9.761], [6.94, 9.904, 9.714], [5.974, 5.351, 2.043], [8.944, 8.304, 2.194], [7.304, 3.249, 6.053], [3.579, 1.286, 8.374], [7.283, 0.347, 7.239], [1.591, 8.137, 10.146], [5.545, 5.125, 5.795], [6.762, 8.917, 5.213], [3.805, 3.563, 10.515], [1.615, 5.201, 10.266], [7.099, 3.925, 3.663], [9.364, 5.964, 3.668], [0.227, 10.044, 9.315], [4.249, 0.27, 2.032], [7.746, 2.126, 2.008], [9.342, 0.005, 0.804], [2.332, 3.769, 7.988], [6.213, 7.901, 1.808], [1.373, 4.961, 3.843], [4.809, 10.296, 6.622], [8.242, 3.864, 8.39], [1.541, 2.502, 5.413], [5.281, 1.432, 10.338], [8.644, 5.7, 0.761], [1.29, 9.773, 2.183], [4.982, 4.484, 8.408], [4.092, 4.159, 3.778], [6.113, 2.323, 8.113], [9.967, 3.477, 0.141], [8.724, 1.58, 9.03], [10.145, 4.566, 5.913], [6.181, 1.166, 4.571]]}}, "structure_relaxed_by_dft": {"cubic_cell_side_angstrom": 10.532, "positions_angstrom": {"Al": [[0.497, 3.689, 4.623], [4.649, 6.972, 2.166], [5.571, 3.636, 6.864], [2.968, 9.767, 1.411], [2.394, 6.721, 0.597], [6.601, 3.543, 1.858], [3.599, 4.03, 1.962], [0.384, 1.14, 5.965], [3.475, 9.293, 6.054], [10.389, 5.338, 0.2], [1.491, 9.373, 3.898], [7.879, 2.173, 7.426], [3.125, 4.843, 9.211], [3.861, 1.723, 0.907], [8.357, 3.036, 9.997], [0.503, 6.34, 3.227], [5.63, 5.125, 3.875], [2.783, 2.304, 7.151], [5.343, 3.158, 9.612], [6.332, 10.476, 5.793]], "Hf": [[8.753, 10.038, 8.781], [6.034, 7.19, 5.875], [3.929, 7.636, 8.415], [10.325, 8.779, 0.689], [8.018, 2.011, 4.105], [5.468, 0.319, 8.639], [7.781, 6.645, 2.263], [8.28, 5.023, 5.261], [2.172, 10.438, 8.922]], "La": [[3.947, 1.741, 4.019], [7.537, 6.1, 9.075], [0.076, 3.636, 8.094], [0.418, 7.577, 8.05], [6.989, 10.233, 1.578], [0.175, 1.682, 1.656], [9.087, 8.768, 4.779], [3.06, 5.512, 5.47]], "O": [[0.962, 7.731, 4.22], [7.954, 6.413, 6.62], [4.675, 6.727, 3.97], [8.433, 0.138, 3.687], [2.456, 0.599, 0.288], [3.299, 5.734, 1.824], [4.068, 9.449, 9.315], [2.5, 6.271, 7.766], [6.813, 3.669, 0.041], [9.92, 2.782, 3.648], [1.283, 1.21, 7.493], [5.882, 7.429, 7.951], [9.95, 5.731, 8.998], [0.404, 10.354, 4.852], [2.499, 2.558, 2.076], [9.329, 1.813, 6.267], [3.381, 8.099, 1.543], [4.136, 2.851, 6.159], [0.572, 6.658, 1.47], [4.067, 7.657, 6.215], [3.858, 6.411, 9.951], [5.012, 2.773, 1.993], [9.382, 9.089, 7.103], [2.341, 9.057, 7.388], [7.095, 6.416, 4.224], [3.025, 9.897, 4.516], [9.08, 8.155, 9.747], [6.936, 9.907, 9.711], [5.979, 5.348, 2.036], [8.93, 8.301, 2.191], [7.29, 3.245, 6.043], [3.576, 1.282, 8.348], [7.273, 0.356, 7.234], [1.591, 8.134, 10.143], [5.553, 5.126, 5.79], [6.76, 8.916, 5.205], [3.79, 3.562, 10.511], [1.613, 5.211, 10.254], [7.11, 3.935, 3.659], [9.366, 5.966, 3.663], [0.226, 10.035, 9.313], [4.256, 0.26, 2.023], [7.747, 2.126, 2.017], [9.33, 0.002, 0.792], [2.329, 3.753, 7.986], [6.212, 7.888, 1.791], [1.386, 4.956, 3.843], [4.806, 10.274, 6.624], [8.23, 3.861, 8.378], [1.545, 2.49, 5.423], [5.266, 1.435, 10.324], [8.649, 5.683, 0.762], [1.284, 9.756, 2.173], [4.971, 4.49, 8.398], [4.104, 4.157, 3.771], [6.105, 2.327, 8.109], [9.969, 3.47, 0.136], [8.72, 1.585, 9.023], [10.161, 4.573, 5.911], [6.175, 1.165, 4.572]]}}, "run_times": ["melt and quench on the learned potential PET-MAD-S 1.6 (with VASP's single points, to correct its pressure), 6 runs (97 to 100 atoms): 6,725 to 9,910 s each on 4 vCPUs (AMD EPYC).", "r²SCAN+rVV10 relaxation in VASP, 6 runs (97 to 100 atoms): 473 to 850 s each on 16 vCPUs (AMD EPYC, Intel Xeon).", "r²SCAN response to a field in VASP, 4 runs (97 to 100 atoms): 1,318 to 2,296 s each on 16 vCPUs (AMD EPYC, Intel Xeon).", "r²SCAN+rVV10 force constants in VASP, 4 runs (97 to 100 atoms): 738 to 1,584 s each on 16 vCPUs (AMD EPYC).", "r²SCAN+rVV10 elastic constants in VASP, 6 runs (97 to 100 atoms): 1,254 to 2,341 s each on 16 vCPUs (AMD EPYC, Intel Xeon).", "HSE06 levels in VASP, 4 runs (97 to 100 atoms): 268 to 291 s each on 16 vCPUs (AMD EPYC, Intel Xeon).", "r²SCAN optical spectrum in VASP, 4 runs (97 to 100 atoms): 588 to 1,037 s each on 16 vCPUs (AMD EPYC)."]}